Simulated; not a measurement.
{"formula": "Rh4Zn2GaGe", "space_group": "P4/mmm", "property": "core-level shift in X-ray photoemission", "of": {"line": "Ga 2p", "reference": "gallium, in space group 64"}, "method": {"name": "r²SCAN without spin–orbit coupling, with a core electron lifted to the Fermi level on one atom in a supercell of 32 atoms, and the valence electrons relaxed (ΔSCF). Our own script subtracts the reference crystal's result", "program": "VASP 6.6.1", "known_error": "In our tests on 43 lines of metals it missed the measured shifts by 0.3 eV on average, and Pd's and Pt's in intermetallics were about 0.6 too high."}, "notes": ["A positive shift is a higher binding energy than the reference's. The initial-state part is from the level's depth in the ground state, and the screening part is positive where the hole is screened less well than in the reference. Satellites, vibrations and surfaces are left out.", "The level's depth is from the crystal's own cell, and the screening part from two runs of the supercell with the same settings, with the hole and without. There the hole's atom is a species of its own, and the others may have softer PAW files.", "The reference was calculated at its measured structure."], "values": {"binding_energy_from_the_fermi_level_eV": 1116.61, "binding_energy_shift_eV": 0.21, "initial_state_part_eV": -0.16, "screening_part_eV": 0.38, "counted_from": "the Fermi level", "reference_counted_from": "the Fermi level"}, "structure": {"cell": {"a": 4.228, "c": 5.976}, "sites": [["Rh", "4i", 0, 0.5, 0.2466], ["Zn", "1a", 0, 0, 0], ["Zn", "1d", 0.5, 0.5, 0.5], ["Ga", "1b", 0, 0, 0.5], ["Ge", "1c", 0.5, 0.5, 0]], "relaxed_in": "r²SCAN", "starting_structure": "a calculated one from the Open Quantum Materials Database"}, "ground_state": {"method": "r²SCAN", "program": "our DFT code", "energy_above_hull_meV_per_atom": 1, "magnetic_order": "none"}, "run_times": {"this_property": ["VASP, r²SCAN ground state with its core levels, 2 runs: 98 s (8 atoms, 810 k-points) and 2.0 min (4 atoms, 2,700 k-points) on 16 vCPUs (AMD EPYC).", "VASP, r²SCAN ΔSCF core-level binding energy from a ground state and a core-hole run, 2 runs (32 atoms): 2.7 min (36 k-points) and 4.3 min (75 k-points) on 16 vCPUs (AMD EPYC).", "Together these used 2.8 vCPU-hours.", "Its runs, timed or not, include those on its reference."]}}